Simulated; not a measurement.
{"material": "amorphous SiO₂/largely crystalline HfO₂ with an oxide layer of 50% Ca and 50% Sm", "family": "dipole layers between amorphous silica and largely crystalline hafnia", "design": {"dopant": "Sm", "codopant": "Ca", "share": 50}, "added_cations_1e14_per_cm2": {"Ca": 3.63, "Sm": 3.63}, "method": "Learned potentials made this structure. NEP89 quenched the two films, and PET-MAD relaxed them, and then, with every mass set to 25 u, melted the middle of the stack at 5000 K, held it at 3200 K for 4.5 ps, cooled it to 1400 K in 9 ps and then to 100 K, and relaxed it. r²SCAN in our DFT code at 500 eV (PAW, Γ point, dipole correction) then relaxed it for up to 12 steps, towards 0.12 eV/Å. Atoms tagged 0 stayed where the potentials put them, and those tagged 2 moved as one body. The undoped stacks' and crystalline oxides' values were calculated beforehand in our DFT code, with the same PAW files. A threshold shift is the vacuum step of a blank, which is the same stack with a layer of HfO₂, less this stack's. The learned potential is poor for open 4f shells, so it melted Y in place of Sm, and only the DFT relaxation tells the two apart. There Sm is trivalent, with its 4f electrons held in the core, so their levels are left out of the gap.", "check_against_measurements": "This method missed its check: for six elements, differences between mean shifts were 0.32 V off, where 0.25 was allowed and predicting no change gives 0.44. That supports a large change's direction, and not its size. The other quantities are unchecked. No measured shift was compared for Ca. No measured shift was compared for Sm.", "limits": "There is no silicon channel, gate metal or fixed charge, and the layer was put at the interface by hand. The potentials have no explicit long-range electrostatics. PET-MAD's energies favour large dipoles more than r²SCAN's do, so it probably exaggerates differences between layers. The slab's free faces can set its gap. The melt's height is fixed by an assumed volume for each oxide, which the added thickness mostly repeats.", "note": "This is one small glass. Its step scatters from glass to glass by 0.6 to 1.2 V, depending on the layer, so only the mean of many is a prediction. A state's shares are as our DFT code divides it among the atoms, and another division would give other shares.", "caution": "Some of these results are doubtful; see the notes after them.", "zero_of_the_shifts": "The blank only adds HfO₂ to HfO₂, which should shift nothing, yet its vacuum step lies 0.26 ± 0.05 V from that of the stack with no layer, for an unknown cause. So the zero of these shifts is unsure by about that much, and those from the blank were mostly more negative than the measured ones.", "threshold_shift_of_all_cells_V": {"mean": -0.645, "standard_error": 0.078, "cells": 128, "mean_from_the_stack_with_no_layer": -0.38}, "r2SCAN": {"vacuum_step_hafnia_less_silica_eV": -1.118, "slab_gap_eV": 4.29, "highest_filled_state_shares": {"O": 0.96, "Si": 0.0, "Hf": 0.03, "Sm": 0.0, "Ca": 0.01}, "lowest_empty_state_shares": {"O": 0.49, "Si": 0.0, "Hf": 0.43, "Sm": 0.05, "Ca": 0.03}, "threshold_shift_V": -0.027, "largest_force_left_eV_per_angstrom": 0.269, "dopants": {"Ca": {"effective_coordination_number": 5.4, "oxygen_bond_angstrom": 2.367, "share_of_its_oxygens_on_Si": 0.37, "share_of_its_oxygens_on_Hf": 0.68}, "Sm": {"effective_coordination_number": 6.03, "oxygen_bond_angstrom": 2.354, "share_of_its_oxygens_on_Si": 0.35, "share_of_its_oxygens_on_Hf": 0.65}}, "Si_O_Si_bridges": 44, "oxygens_on_one_Si": 8, "O_O_bonds": 0}, "structure_from_the_learned_potentials": {"cell_angstrom": [10.5, 10.5, 29.0], "elements": "O O O O O O O O O Si O O Si Si O Si Si Si O O O O O O O Si O O O O O Si O O O O O O O O O O Si Si Si O Si O O O Si O O O Si Si O O Si Si Si O Si O Si Si O O Si O Si Si O Hf O O Hf Hf Hf O O Hf Hf O O O O Hf O O O O Hf Hf Hf Hf Hf O O O O Hf Hf O O O Hf O Hf O O O Hf Hf O O Hf O O Hf O Hf O O O Hf Hf O O O O O O Hf O O O O O O O O O O Sm Sm O O O Sm O O Ca Ca O O Ca O Ca O Sm O", "tags": "011011101101010001010010001001110010000111001101111111010001000001001111211122121221111211221111112221122222122211212222221212211111221222121111111111111111111111", "positions_angstrom": [[2.528, 2.356, 7.794], [2.812, 7.956, 11.075], [9.537, 0.704, 10.399], [9.384, 2.866, 5.521], [2.915, 2.611, 12.134], [0.916, 4.245, 11.489], [9.348, 5.46, 15.172], [5.701, 1.542, 8.179], [4.976, 1.89, 10.74], [1.65, 7.854, 9.967], [9.777, 0.232, 5.791], [0.706, 6.712, 10.623], [1.121, 2.605, 8.568], [10.48, 2.01, 14.094], [4.651, 5.591, 5.251], [5.046, 5.304, 8.406], [5.757, 1.38, 6.566], [9.981, 9.787, 9.755], [10.267, 6.33, 7.607], [1.036, 2.66, 15.086], [6.161, 8.542, 7.909], [0.676, 4.146, 8.411], [4.8, 8.491, 12.708], [8.3, 8.687, 6.239], [2.06, 7.514, 8.392], [2.782, 2.344, 6.175], [3.39, 0.016, 11.799], [6.246, 7.569, 5.466], [6.214, 5.723, 7.374], [9.243, 8.591, 10.558], [1.029, 9.363, 9.879], [10.371, 5.437, 11.155], [2.756, 3.814, 5.487], [6.211, 10.37, 6.092], [7.422, 2.27, 9.993], [10.495, 1.789, 7.726], [9.468, 9.701, 8.245], [2.093, 6.323, 6.082], [4.251, 1.66, 5.953], [4.756, 9.16, 10.02], [1.328, 2.121, 10.074], [6.805, 7.627, 10.464], [6.706, 8.83, 6.412], [8.045, 3.649, 6.108], [3.956, 9.036, 11.435], [7.947, 1.427, 12.476], [3.29, 5.213, 6.07], [9.827, 0.689, 14.774], [0.478, 1.82, 12.563], [4.808, 6.618, 9.305], [4.077, 1.482, 12.023], [5.526, 4.012, 9.265], [7.184, 10.2, 10.704], [9.484, 5.576, 12.513], [1.117, 7.121, 7.121], [8.035, 1.09, 10.933], [1.428, 1.684, 5.526], [7.371, 4.934, 5.279], [9.78, 4.975, 8.373], [1.398, 2.706, 11.58], [6.162, 5.963, 5.768], [6.855, 2.518, 6.131], [9.676, 9.382, 6.674], [8.59, 4.231, 7.547], [10.389, 1.69, 6.095], [5.653, 8.011, 9.345], [3.717, 4.89, 7.6], [0.492, 8.458, 6.429], [7.767, 8.757, 11.154], [9.333, 5.134, 9.923], [5.876, 2.44, 9.516], [8.857, 4.77, 13.808], [3.508, 9.194, 23.749], [3.609, 8.94, 17.429], [5.829, 5.951, 17.597], [2.984, 2.702, 19.572], [1.759, 2.793, 23.318], [1.759, 8.042, 23.316], [5.949, 3.816, 17.197], [7.011, 6.753, 23.685], [10.303, 8.296, 15.625], [3.508, 5.378, 22.218], [5.259, 8.041, 23.317], [4.184, 7.706, 19.078], [8.307, 3.666, 18.711], [1.802, 5.856, 15.091], [7.085, 5.737, 20.125], [0.012, 0.128, 22.218], [7.839, 8.496, 12.726], [4.253, 7.656, 15.989], [0.007, 3.944, 23.742], [5.258, 9.508, 21.929], [1.725, 1.012, 19.47], [7.047, 0.638, 17.205], [5.168, 5.963, 19.549], [0.277, 6.475, 16.199], [4.91, 1.914, 19.617], [5.666, 9.449, 17.483], [0.01, 6.754, 23.685], [3.51, 1.504, 23.691], [1.76, 4.257, 21.927], [6.844, 7.8, 16.992], [3.345, 5.795, 16.227], [8.761, 9.512, 21.925], [1.761, 1.531, 21.737], [8.762, 6.783, 21.731], [8.759, 2.791, 23.311], [0.01, 9.195, 23.743], [8.966, 1.875, 19.61], [7.006, 3.942, 23.738], [5.256, 1.529, 21.731], [7.01, 1.502, 23.682], [8.936, 5.498, 19.136], [1.673, 4.239, 19.14], [5.259, 6.78, 21.733], [8.963, 1.183, 17.747], [5.257, 2.792, 23.312], [8.758, 4.26, 21.924], [8.764, 1.532, 21.729], [0.008, 5.377, 22.216], [1.762, 6.779, 21.733], [7.009, 0.126, 22.216], [10.379, 0.306, 20.089], [3.509, 3.945, 23.744], [2.041, 7.044, 17.465], [7.008, 5.377, 22.216], [3.509, 0.127, 22.222], [0.265, 5.681, 20.082], [5.203, 1.838, 17.564], [8.508, 6.841, 17.775], [3.217, 5.467, 20.079], [3.651, 0.324, 20.059], [1.762, 9.506, 21.925], [8.76, 8.044, 23.313], [6.931, 1.094, 19.538], [3.509, 6.752, 23.688], [0.009, 1.503, 23.688], [5.256, 4.259, 21.922], [7.323, 2.714, 16.25], [7.01, 9.193, 23.742], [5.346, 3.888, 19.15], [3.436, 10.318, 15.984], [1.913, 9.468, 18.567], [9.24, 3.167, 14.026], [2.018, 7.53, 19.668], [6.873, 2.364, 14.034], [7.246, 4.696, 13.624], [6.786, 0.338, 15.155], [4.916, 1.382, 13.407], [4.982, 9.665, 14.62], [6.8, 7.893, 15.059], [2.722, 4.343, 17.464], [9.752, 3.13, 16.662], [0.075, 10.143, 17.036], [8.149, 9.397, 16.918], [0.05, 4.996, 17.704], [6.389, 6.801, 13.081], [0.282, 2.837, 19.618], [2.923, 2.197, 16.198], [1.379, 1.442, 17.606], [8.606, 9.35, 14.631], [4.691, 4.218, 15.734]]}, "structure_after_r2SCAN": {"cell_angstrom": [10.5, 10.5, 29.0], "elements": "O O O O O O O O O Si O O Si Si O Si Si Si O O O O O O O Si O O O O O Si O O O O O O O O O O Si Si Si O Si O O O Si O O O Si Si O O Si Si Si O Si O Si Si O O Si O Si Si O Hf O O Hf Hf Hf O O Hf Hf O O O O Hf O O O O Hf Hf Hf Hf Hf O O O O Hf Hf O O O Hf O Hf O O O Hf Hf O O Hf O O Hf O Hf O O O Hf Hf O O O O O O Hf O O O O O O O O O O Sm Sm O O O Sm O O Ca Ca O O Ca O Ca O Sm O", "tags": "011011101101010001010010001001110010000111001101111111010001000001001111211122121221111211221111112221122222122211212222221212211111221222121111111111111111111111", "positions_angstrom": [[2.528, 2.356, 7.794], [2.752, 8.081, 11.071], [9.391, 0.731, 10.395], [9.384, 2.866, 5.521], [2.747, 2.76, 12.113], [0.785, 4.378, 11.463], [9.241, 5.97, 15.079], [5.701, 1.542, 8.179], [4.537, 1.953, 10.404], [1.634, 7.954, 9.926], [9.777, 0.232, 5.791], [0.688, 6.8, 10.5], [1.121, 2.605, 8.568], [10.337, 2.57, 14.077], [4.651, 5.591, 5.251], [5.046, 5.304, 8.406], [5.757, 1.38, 6.566], [9.898, 9.811, 9.779], [10.267, 6.33, 7.607], [0.9, 3.389, 14.914], [6.161, 8.542, 7.909], [0.676, 4.146, 8.411], [4.696, 8.682, 12.745], [8.3, 8.687, 6.239], [2.06, 7.514, 8.392], [2.782, 2.344, 6.175], [3.334, 0.135, 11.856], [6.246, 7.569, 5.466], [6.214, 5.723, 7.374], [9.186, 8.646, 10.647], [0.97, 9.447, 9.861], [10.311, 5.61, 11.092], [2.756, 3.814, 5.487], [6.211, 10.37, 6.092], [7.158, 2.242, 10.336], [10.495, 1.789, 7.726], [9.468, 9.701, 8.245], [2.093, 6.323, 6.082], [4.251, 1.66, 5.953], [4.726, 9.199, 10.017], [1.223, 2.163, 10.1], [6.784, 7.625, 10.415], [6.706, 8.83, 6.412], [8.045, 3.649, 6.108], [3.907, 9.147, 11.427], [7.998, 1.259, 12.682], [3.29, 5.213, 6.07], [9.622, 1.439, 14.988], [0.319, 2.027, 12.617], [4.764, 6.64, 9.266], [3.909, 1.676, 11.85], [5.573, 4.04, 9.259], [7.082, 10.152, 10.872], [9.498, 6.001, 12.416], [1.117, 7.121, 7.121], [7.933, 1.019, 11.095], [1.428, 1.684, 5.526], [7.371, 4.934, 5.279], [9.78, 4.975, 8.373], [1.234, 2.844, 11.57], [6.162, 5.963, 5.768], [6.855, 2.518, 6.131], [9.676, 9.382, 6.674], [8.59, 4.231, 7.547], [10.389, 1.69, 6.095], [5.62, 8.024, 9.345], [3.717, 4.89, 7.6], [0.492, 8.458, 6.429], [7.69, 8.678, 11.254], [9.282, 5.192, 9.893], [5.768, 2.452, 9.507], [8.781, 5.31, 13.692], [3.156, 10.267, 23.721], [3.432, 10.029, 17.461], [5.568, 6.924, 17.619], [2.613, 3.674, 19.505], [1.407, 3.866, 23.291], [1.408, 9.116, 23.288], [5.856, 4.716, 17.208], [6.659, 7.826, 23.657], [10.016, 9.012, 15.586], [3.156, 6.452, 22.19], [4.907, 9.115, 23.289], [3.859, 8.64, 18.994], [7.778, 4.597, 18.468], [1.662, 6.737, 15.022], [6.78, 6.698, 20.086], [-0.34, 1.202, 22.19], [7.71, 8.441, 12.828], [3.841, 8.669, 16.048], [-0.345, 5.017, 23.714], [4.906, 10.582, 21.901], [1.38, 2.005, 19.418], [6.763, 1.521, 17.058], [4.848, 6.898, 19.523], [0.073, 7.217, 16.114], [4.606, 2.902, 19.609], [5.458, 10.408, 17.601], [-0.342, 7.828, 23.657], [3.158, 2.577, 23.663], [1.408, 5.331, 21.899], [6.637, 8.739, 17.113], [3.122, 6.714, 16.266], [8.409, 10.586, 21.897], [1.409, 2.604, 21.709], [8.41, 7.857, 21.703], [8.407, 3.864, 23.284], [-0.342, 10.269, 23.715], [8.587, 2.817, 19.586], [6.654, 5.015, 23.71], [4.904, 2.603, 21.703], [6.658, 2.576, 23.654], [8.628, 6.331, 19.066], [1.337, 5.228, 19.067], [4.907, 7.854, 21.705], [8.598, 2.068, 17.763], [4.905, 3.865, 23.284], [8.406, 5.334, 21.896], [8.413, 2.606, 21.701], [-0.344, 6.451, 22.189], [1.41, 7.853, 21.705], [6.657, 1.199, 22.188], [10.036, 1.323, 20.052], [3.157, 5.018, 23.716], [1.599, 7.763, 17.482], [6.656, 6.451, 22.188], [3.157, 1.2, 22.194], [-0.083, 6.685, 20.023], [5.024, 2.786, 17.575], [8.277, 7.717, 17.766], [2.87, 6.443, 20.034], [3.315, 1.323, 20.003], [1.41, 10.58, 21.897], [8.408, 9.118, 23.285], [6.599, 2.08, 19.75], [3.157, 7.826, 23.66], [-0.343, 2.576, 23.66], [4.905, 5.332, 21.894], [7.016, 3.463, 16.065], [6.658, 10.267, 23.714], [5.003, 4.849, 19.091], [3.302, 11.352, 15.965], [1.631, 10.512, 18.432], [9.115, 3.678, 13.757], [1.628, 8.532, 19.597], [6.826, 2.892, 13.808], [7.178, 5.222, 13.498], [6.486, 1.026, 15.117], [4.94, 1.782, 13.074], [4.658, 10.308, 14.47], [6.469, 8.69, 15.193], [2.423, 5.195, 17.375], [9.615, 3.855, 16.617], [-0.288, 10.956, 17.023], [7.926, 10.276, 16.887], [-0.282, 5.794, 17.651], [6.037, 7.106, 13.638], [-0.186, 3.925, 19.585], [2.656, 3.111, 16.23], [0.946, 2.469, 17.573], [8.34, 10.024, 14.463], [4.633, 5.356, 15.708]]}, "notes_on_the_results": {"known_limit": "Where our DFT code holds a lanthanide's 4f shell in the core, it uses pslibrary's PAW files with an added f projector. That projector was set by agreement with VASP, so a repeat in VASP isn't wholly independent. "}, "run_times": ["melt and quench of 2 cells with the learned potential PET-MAD, 64 runs (162 atoms): 2,143 to 5,808 s each on 4 vCPUs (AMD EPYC, Intel Xeon).", "r²SCAN relaxation in our DFT code, 128 runs (162 atoms): 126 to 911 s each on 16 vCPUs (AMD EPYC, Intel Xeon).", "HSE06 single point in our DFT code, 4 runs (162 atoms): 661 to 1,191 s each on 16 vCPUs (AMD EPYC, Intel Xeon)."]}